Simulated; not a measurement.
{"formula": "SrMg3SiN4", "space_group": "I4_1/a", "property": "a calculation that gave no result", "of": "a U for most anions' p and metals' d shells, and the gap", "method": {"name": "ACBN0, starting from the crystal as relaxed in r²SCAN", "program": "Octopus 16.4", "in_general": "ACBN0 gives most anions' p shells and most metals' filled or filling d shells a U, from their Hartree–Fock energy, self-consistently in PBEsol without spin–orbit coupling. Its orbitals aren't orthogonalised, which can change gaps by 1 eV. A magnet starts from its ground state's order, and its orbitals' states aren't searched. On 67 crystals, four magnetic, our tests missed measured gaps by 0.5 eV on average, and by up to 2.4. Our own scripts read the gaps from them."}, "notes": ["Its times may leave out other runs that it had begun."], "structure": {"origin_choice": 2, "cell": {"a": 11.519, "c": 13.543}, "sites": [["Sr", "16f", 0.2393, 0.0113, 0.3248], ["Mg", "16f", 0.0032, 0.3898, 0.8204], ["Mg", "16f", 0.0213, 0.4104, 0.5604], ["Mg", "16f", 0.0264, 0.4044, 0.0621], ["Si", "16f", 0.0358, 0.427, 0.3064], ["N", "16f", 0.0436, 0.096, 0.4171], ["N", "16f", 0.0531, 0.0767, 0.2001], ["N", "16f", 0.0804, 0.0749, 0.6856], ["N", "16f", 0.0934, 0.086, 0.9485]], "relaxed_in": "r²SCAN", "starting_structure": "a measured one from the Crystallography Open Database"}, "notes_on_the_results": {"notes": ["The calculation was stopped at our limit on time or memory, which doesn't show that ACBN0 fails here."]}, "run_times": {"this_calculation": ["Octopus, PBEsol ACBN0 self-consistent DFT+U ground state, unfinished (72 atoms, 2×2×2 k-mesh, 62×62×62 real-space grid): 37 min on 60 vCPUs (Intel Xeon)."]}}